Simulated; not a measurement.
{"fragment": "Al(MeCp)(CH3)", "formula": "AlC7H10", "abbreviations": {"MeCp": "methylcyclopentadienyl, C6H7"}, "face": "Al₃Sc(111)", "about": "Part of a network of reactions for the thermal atomic layer deposition of Al3Sc on itself. The slab was cut from the crystal at rev-vdW-DF2's lattice (a = 4.094 Å), and is 7.3 Å thick, with its lowest 50% of atoms held and Al and Sc outermost. In rev-vdW-DF2 it had the lowest surface energy of 9 endings of 5 low-index faces that aren't polar, each in its smallest cell, at chemical potentials midway between those of the film's equilibria with its two neighbouring solids. In rev-vdW-DF2's tests of this slab with Cl, CO and an adatom, a finer k-mesh than the energies' moved an energy of adsorption by up to 0.03 eV (2.3%), a wider cell (where the site was the same) by 0.04 eV (2.8%), and more held layers by 0.11 eV (7.6%), where the percentages are of those energies' mean size.", "method": "Plane-wave PAW DFT. rev-vdW-DF2 made the structures and vibrations, from starts that learned potentials proposed, and r²SCAN+rVV10, optB88-vdW and RPBE are single points on those structures. optB88-vdW is close kin to rev-vdW-DF2, so their agreement shows little, and RPBE has no dispersion, so it binds large fragments too weakly. A star marks what is adsorbed. Each fragment is alone in its cell on a clean face, where a film that grows is crowded and rough. Energies are electronic, with no zero-point energy unless they say so. The slab is Al48Sc16, with its lowest 32 atoms held, in a cell of 1.16 nm² by 25 Å, with a dipole correction. Its k-mesh is 2×2 shifted for structures and 3×3 shifted for energies, which are extrapolated from a Gaussian smearing of 0.2 eV. Each energy had a search for lower electronic states. rev-vdW-DF2's also tested for a magnet, and the other methods have spin only where it found one. Free molecules and solids were relaxed in rev-vdW-DF2 too, in cells and meshes of their own, and each method has one cutoff for them and the slab. Atoms count as bonded within 1.22 times the sum of their covalent radii plus 0.1 Å, and hollows of different stacking aren't told apart. Wavenumbers are with the slab held still, so by the reduced mass the stretch of a bond to one of its atoms is too low, by up to about half where that atom is much the lighter.", "search": "The learned potential PET-MAD relaxed 112 starts, which were made by docking it at random sites. It then tried 96 changes to the lowest. Another learned potential relaxed 144 more starts. DFT relaxed 5 of the proposed structures.", "known_errors": ["Against 9 binding energies of H, O and small molecules on Ru, Rh and Ir, derived from measurements, the mean absolute error was 0.33 eV (29% of the mean size) in rev-vdW-DF2, 0.49 (43%) in r²SCAN+rVV10, 0.33 (29%) in optB88-vdW and 0.29 (25%) in RPBE. In rev-vdW-DF2, all of them were too strong. RPBE's error is mostly that of NH₃ and two alkanes, which it binds too weakly or not at all. In rev-vdW-DF2, 7 differences between them of over 0.2 eV (0.61 on average) were 25% off, and 100% had the right sign. So rev-vdW-DF2 missed our pass mark (0.2 eV and 25%, with differences under 50% off and 85% right in sign). Trends between faces are barely tested. No measured case had a halogen, a precursor or a large ligand, or was on Mo or a compound.", "In all 26 whole reactions that were checked against tabulated enthalpies (of metal halides, carbonyls and RuO₄), all four methods put the way from the gaseous precursor to the film too far uphill, by a mean 1.6 to 1.9 eV a molecule (47% to 57% of the mean size). Their spread doesn't show this error, and how it's shared among the steps is unknown.", "A random 75 early fragments were searched again, about three times as hard and from another seed. In rev-vdW-DF2 that found a state over 0.1 eV lower (3% of a mean formation energy) in 6 of them, by at most 0.8 eV. The larger ones among them had had about 50 to 65 starts on PET-MAD, where later ones have 112."], "first_starts_that_became_something_else_on_PET-MAD": {"Al(MeCp)* + CH3*": 5}, "formation_energy_eV": {"reaction": "Al(solid) + 7 CH4(g) → Al(MeCp)(CH3)* + 9 H2(g)", "rev-vdW-DF2": 5.78, "r²SCAN+rVV10": 6.65, "optB88-vdW": 5.58, "RPBE": 7.84, "range": "2.26 eV, 35% of their mean size (1.07 eV without RPBE)", "signs": "agree"}, "in_rev-vdW-DF2": {"bonded": "Al to 2 Al and 1 Sc; C to 1 Sc", "bonds_to_the_slab_Å": {"Al1–Al(s)": [2.6, 2.67], "Al1–Sc(s)": [2.84], "C15–Sc(s)": [2.77]}, "own_bonds_Å": {"Al1–C2": 2.0, "C6–C10": 1.49, "Al1–C11": 2.08, "C10–C11": 1.46, "C11–C13": 1.47, "C13–C15": 1.38, "C10–C17": 1.39, "C15–C17": 1.44}, "bader_charge_e": "not given, as its basins were doubtful", "work_function_eV": {"clean": 4.43, "with_it": 3.9}, "d_band_centre_of_the_bonded_atoms_when_clean_eV": 1.95, "largest_move_of_a_slab_atom_Å": 0.23, "wavenumbers_cm-1": "40 60 67 92 94 121 128 148 159 179 215 216 267 330 403 561 577 606 615 618 645 721 773 807 821 870 912 953 982 1005 1012 1069 1163 1207 1209 1297 1350 1355 1358 1397 1414 1419 1436 1498 2833 2862 2935 2951 2987 3001 3010 3011 3089 3117", "poses_and_their_eV_above_it_on_the_structures_mesh": [["Al to 2 Al and 1 Sc; C to 1 Sc", 0.0], ["Al to 2 Al and 1 Sc; C to 1 Sc", 0.03], ["Al to 2 Al and 1 Sc; C to 1 Sc", 0.05]], "structure_Å": "Al1 0.00 0.00 1.94; C2 1.53 0.98 2.80; H3 1.09 1.71 3.49; H4 2.27 1.56 2.21; H5 2.12 0.26 3.38; C6 -3.33 -0.19 3.49; H7 -4.37 -0.53 3.35; H8 -3.17 0.68 2.83; H9 -3.23 0.18 4.52; C10 -2.36 -1.29 3.21; C11 -0.91 -1.19 3.38; H12 -0.52 -0.65 4.25; C13 -0.38 -2.53 3.08; H14 0.66 -2.83 3.20; C15 -1.43 -3.33 2.68; H16 -1.36 -4.41 2.47; C17 -2.65 -2.56 2.75; H18 -3.65 -2.95 2.57; Sc(s) 1.63 1.14 -0.08; Al(s) -1.31 1.24 -0.02; Al(s) 0.27 -1.43 -0.21; Sc(s) -1.25 -3.83 -0.04"}, "run_times": ["a search for a fragment's poses with the learned potential PET-MAD (82 atoms): 1,104 s on 16 vCPUs (AMD EPYC).", "relaxations with a learned potential, and not DFT (82 atoms): 32 s on one shared H100.", "rev-vdW-DF2 relaxation of a slab, 6 runs (64 to 82 atoms): 17 to 342 s each on 16 vCPUs (AMD EPYC).", "rev-vdW-DF2 single point on a slab, with a search for lower electronic states, 3 runs (64 to 82 atoms): 14 to 245 s each on 16 vCPUs (AMD EPYC).", "r²SCAN+rVV10 single point on a slab, with a search for lower electronic states, 2 runs (64 to 82 atoms): 59 to 87 s each on 16 vCPUs (AMD EPYC).", "optB88-vdW single point on a slab, with a search for lower electronic states, 2 runs (64 to 82 atoms): 23 to 41 s each on 16 vCPUs (AMD EPYC).", "RPBE single point on a slab, with a search for lower electronic states, 2 runs (64 to 82 atoms): 12 to 32 s each on 16 vCPUs (AMD EPYC).", "rev-vdW-DF2 force constants of an adsorbate by finite differences in the DFT code, 3 runs (82 atoms): 362 to 419 s each on 16 vCPUs (AMD EPYC)."]}